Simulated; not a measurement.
{"material": "amorphous Si₉₀Ge₁₀ oxide", "nominal_atomic_percent": {"Ge": 3.33, "O": 66.67, "Si": 30.0}, "how_its_cells_were_made": "The learned potential PET-MAD-S 1.6 cooled 6 melts of about 100 atoms (starting temperature 4200 to 4500 K) at 93 to 99 K/ps, with its pressure corrected to DFT's, to 45% of their starting temperature, and then to 300 K in a few ps. VASP, in r²SCAN+rVV10 without spin, then relaxed each glass's atoms and volume at 0 K. Springs kept the hot anions from pairing. So fast a quench leaves more disorder than a real glass has, and the composition may really crystallise or unmix.", "cell": "Number 1 of 6. One cell's values scatter about the glass's.", "atoms_in_the_cell": {"Ge": 3, "O": 66, "Si": 30}, "structure": {"method": "A learned potential's quench, last relaxed in r²SCAN+rVV10 by our DFT code.", "cubic_cell_side_angstrom": 11.627, "positions_angstrom": {"Ge": [[1.6, 1.61, 2.65], [2.64, 5.95, 1.88], [3.67, 2.03, 5.24]], "O": [[8.29, 0.51, 6.87], [5.65, 3.0, 0.77], [7.44, 1.79, 10.9], [1.96, 10.24, 5.04], [0.63, 9.92, 0.08], [3.83, 9.26, 3.42], [9.14, 9.69, 2.0], [2.34, 10.83, 7.56], [0.38, 0.33, 6.11], [7.51, 4.29, 5.24], [3.6, 1.11, 8.7], [4.99, 10.58, 7.81], [11.38, 2.66, 9.04], [3.05, 5.56, 3.57], [1.5, 0.22, 1.59], [4.97, 1.0, 10.87], [9.26, 5.02, 7.13], [5.82, 7.64, 2.54], [2.56, 5.41, 6.21], [1.4, 2.95, 1.56], [10.41, 8.06, 0.37], [9.69, 10.42, 11.19], [3.07, 1.73, 3.61], [0.88, 4.21, 10.88], [1.59, 4.32, 8.33], [7.39, 10.93, 8.94], [2.53, 2.84, 6.29], [0.26, 1.59, 3.74], [3.47, 7.41, 1.46], [10.5, 7.61, 3.0], [8.44, 6.61, 9.07], [10.41, 7.4, 7.57], [6.53, 5.44, 1.17], [8.84, 0.67, 1.24], [10.07, 2.17, 5.7], [7.51, 1.75, 4.68], [4.03, 0.55, 6.06], [9.75, 0.1, 4.62], [6.58, 8.48, 8.34], [0.7, 6.33, 4.48], [2.64, 11.44, 10.86], [5.56, 3.39, 9.87], [2.8, 7.71, 5.2], [1.3, 8.53, 3.2], [4.18, 4.26, 7.88], [5.16, 2.92, 5.25], [8.33, 7.15, 1.8], [0.92, 6.29, 1.86], [10.87, 5.31, 9.17], [0.24, 0.71, 10.78], [11.15, 8.93, 9.54], [9.94, 2.35, 11.15], [6.52, 7.9, 0.05], [8.21, 3.31, 1.28], [9.49, 9.94, 7.77], [7.18, 10.47, 0.4], [6.36, 3.64, 3.11], [3.04, 4.75, 0.7], [6.85, 3.96, 7.72], [5.39, 9.79, 10.22], [5.85, 5.96, 9.09], [7.08, 6.41, 6.84], [2.8, 2.46, 10.91], [9.76, 0.61, 9.08], [0.28, 9.41, 6.98], [4.81, 9.62, 1.11]], "Si": [[1.24, 11.41, 0.04], [4.46, 8.47, 2.17], [6.97, 6.93, 8.39], [6.79, 7.01, 1.39], [11.06, 1.05, 5.0], [0.35, 4.14, 9.35], [3.76, 11.6, 7.55], [6.1, 9.95, 8.79], [5.99, 9.46, 0.03], [8.76, 11.33, 8.19], [8.78, 1.15, 5.47], [0.4, 7.18, 3.13], [2.03, 3.56, 0.19], [7.71, 4.91, 6.7], [10.73, 8.93, 7.97], [8.62, 2.03, 0.37], [2.28, 6.21, 4.88], [5.91, 2.29, 10.98], [10.72, 1.54, 9.99], [3.46, 1.09, 10.32], [2.47, 8.97, 4.23], [5.59, 4.41, 8.64], [6.62, 3.11, 4.59], [9.77, 6.08, 8.26], [8.71, 10.74, 0.83], [9.59, 8.14, 1.78], [6.72, 3.89, 1.59], [2.72, 4.17, 7.21], [10.89, 9.31, 11.08], [1.22, 10.6, 6.43]]}}, "density": {"method": "The volume that VASP's r²SCAN+rVV10 gave after the learned potential's quench.", "known_error": "It was 4% from the measured density (root mean square) in 45 oxide glasses and dense films.", "g_per_cm3": 2.24}, "thermal_conductivity": {"method": "Calculated by the harmonic theory of Allen and Feldman, in r²SCAN+rVV10 without spin, by our plane-wave PAW DFT code. That relaxed the cell's atoms again at its volume, to 0.003 eV/Å, and found its force constants by perturbation theory, at 500 eV and Γ. They were interpolated to 4×4×4 wavevectors, with the long-ranged forces of the Born charges. A mode's diffusivity sums its couplings to the others by the heat flux, and we gave that sum's delta function a Gaussian's standard deviation of 1.5 meV, which is four spacings of the lower half of the modes. The modes have Bose–Einstein statistics, and the structure is frozen at every temperature. Anharmonicity, the long free paths of sound waves, any electrons' heat and a film's interfaces are left out.", "known_error": "It usually reads low, and it failed its check on films. For about 55 bulk oxide glasses at room temperature, it gave a median 0.8 of the measured value, and 0.65 to 1.1 for eight in ten. About a quarter of those were measured as diffusivities, which we multiplied by our own heat capacities. For 19 oxide and nitride films the median was 0.8 too, but that range was 0.5 to 1.6, and it predicted the changes between one laboratory's films no better than assuming none. In–Zn and In–Ga–Zn oxides read 0.45 to 0.75, and no oxide of Hf or Zr could be checked. Other temperatures are nearly unchecked, and the cold values can be much lower still, as Si₃N₄'s was at 100 K.", "at_300_k_w_per_m_k": 0.903, "along_x_y_and_z_at_300_k_w_per_m_k": [1.02, 0.838, 0.852], "by_temperature_w_per_m_k": {"100 K": 0.503, "150 K": 0.664, "200 K": 0.771, "250 K": 0.847, "300 K": 0.903, "400 K": 0.98, "500 K": 1.03, "600 K": 1.06}}, "dielectric_response": {"method": "Perturbation theory in r²SCAN+rVV10 by our DFT code, on a shifted 2×2×2 mesh, with the ions' part from the harmonic modes at Γ. One soft mode can dominate that part in a cell.", "known_error": "These weren't themselves checked against measurements. In 356 oxide cells both constants were a median 2% above those of a method in VASP, whose static constant erred by about 25% against measured oxides. That one was 1.6 to 1.8 times too high for five of nine films with much La or Zr, and only 0.4 to 0.6 of the four highest measured constants, those of Nb₂O₅, SrTa₂O₆, LaLuO₃ and a bismuth borate.", "electronic_dielectric_constant": 2.11, "static_dielectric_constant": 3.65, "mean_born_charges_e": {"Ge": 3.19, "O": -1.58, "Si": 3.17}}, "run_times": ["r²SCAN+rVV10 relaxation, perturbation theory with a field and Allen–Feldman sums in our DFT code (99 atoms): 501 s on 16 vCPUs (AMD EPYC)."]}